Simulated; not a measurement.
{"material": "AlN with Zn on 16.7% of the cation sites and Si on 16.7% of the cation sites, as a (0001) film at -1% biaxial strain", "wanted": "its permittivity, stiffness and piezoelectric constants", "series": ["AlN with 8 X on cation sites and 8 Si on cation sites, in a cell of 48 formula units, as a film at -1% strain: the element X changes", "AlN with 8 Zn on cation sites and 8 X on cation sites, in a cell of 48 formula units, as a film at -1% strain: the element X changes", "AlN with n Zn on cation sites and n Si on cation sites, in a cell of 48 formula units, as a film at -1% strain: the number n changes", "AlN with 8 Zn on cation sites and 8 Si on cation sites, in a cell of 48 formula units, as a film: the strain changes"], "method": "Plane-wave PAW DFT in our DFT code, at 0 K, in a neutral periodic cell of 48 formula units, Al32Zn8Si8N48, with a smooth cutoff centred at 570 eV (510 in HSE06). Structures were searched with the learned potential PET-MAD, and relaxed on the forces of r²SCAN+rVV10. The cations are in one fixed quasi-random arrangement. The film is a bulk cell with no surfaces, whose plane is held at this strain from the same composition's stress-free wurtzite phase (positive is tensile). Its height is free. Values in r²SCAN, PBEsol and LDA are each relaxed again in that functional, on its own lattice. Gaps are between the last filled and the first empty level on four k-points that include Γ, after a search for lower electronic states, and HSE06's are on the r²SCAN+rVV10 structures. Optical permittivities and Born charges are by perturbation theory, on k-points that our DFT code refines. The ions' harmonic response, the stiffness and the Berry phases are by finite differences on the k-point (¼, ¼, ¼).", "definitions": "Permittivities are relative and at fixed strain, stiffnesses are at fixed field, and piezoelectric constants are the proper ones. All are those of one domain, with no part from moving walls, hopping defects or a change of phase. Axis 3 is c, from a cation to the anion that it bonds along c, and the tensors are averaged about it. d33f = e33/C33 and e31f = e31 − e33·C13/C33 are a clamped film's, kt² = e33²/(e33² + ε₀·ε33·C33), and the sound speed is the longitudinal one at open circuit. Stiffnesses are the slopes of the stress in the strained state, and C13 is that of σ3. The effective polar frequency is that at which one vibration with all the Born charges' strength would give the ions' part of the permittivity. The shifts are means along axis 3, for a field or a strain along it, and linearity is tested only there. Coordinations are Hoppe's effective ones.", "known_errors": ["Mean errors of r²SCAN+rVV10 against measurements at room temperature, with marks that were set beforehand: undoped wurtzites' stiffness, 5% on 15 values (mark 10%); undoped wurtzites' piezoelectric constants, 17% on 6 values (mark 20%); undoped wurtzites' static permittivity, 8% on 5 values (mark 15%); AlScN's stiffness, 5% on 14 values (mark 10%) and 8% on 6 changes with doping (mark 50%); AlScN's piezoelectric constants e, 10% on 11 values (mark 20%) and 22% on 2 changes with doping (mark 50%); AlScN's piezoelectric constants d, 13% on 7 values (mark 30%); d33 in wurtzite alloys other than AlScN, 57% on 4 values (mark 30%), which misses; their gain in d33, 37% on 6 changes with doping (mark 50%); AlN alloys' coupling, 36% on 7 values (mark 30%) and 65% on 2 changes with doping (mark 50%), which misses; AlN alloys' sound speed, 6% on 5 values (mark 7%) and 20% on 3 changes with doping (mark 50%); AlN alloys' static permittivity, 19% on 8 values (mark 20%); wurtzites' optical permittivity, 12% on 11 values (mark 10%) and 37% on 5 changes with doping (mark 50%), which misses.", "For AlN and its alloys alone, the sizes were off by these amounts: static permittivity −35 to +15% (9 values); constants e −13 to +24% (14 values); constants d −22 to +28% (9 values); coupling −4 to +94% (7 values); stiffness −16 to +14% (19 values); optical permittivity −6 to −3% (3 values).", "Most alloys' measured values are films' or resonators', and laboratories differ by up to about half, so that error may not all be the method's. Strained films, GaN's piezoelectric constants and hosts other than AlN, GaN and ZnO weren't checked against measurements.", "Against denser k-meshes, in three alloys, the semilocal permittivities, stiffnesses and e33 moved by 0.2% at most, and the shears' e by under 2%.", "In 8 polar cells VASP, along our DFT code's patterns of shifts, differed on average by 12.6% in the ions' part of ε33, 1.2% in e33 and 0.3% in C33.", "In 12 nitride alloys, the standard deviation between two or three quasi-random arrangements was 0 to 8% in e33, 1 to 12% in d33f and 0 to 5% in ε33."], "phases": {"wurtzite": {"static_permittivity_33": {"r²SCAN+rVV10": 9.53, "r²SCAN": 9.58, "PBEsol": 10.18, "LDA": 9.88}, "static_permittivity_11": {"r²SCAN+rVV10": 8.32, "r²SCAN": 8.35, "PBEsol": 8.88, "LDA": 8.65}, "optical_permittivity_33": {"r²SCAN+rVV10": 4.66, "r²SCAN": 4.65, "PBEsol": 5.09, "LDA": 4.99}, "optical_permittivity_11": {"r²SCAN+rVV10": 4.44, "r²SCAN": 4.43, "PBEsol": 4.84, "LDA": 4.74}, "e33_C_per_m2": {"r²SCAN+rVV10": 1.03, "r²SCAN": 0.98, "PBEsol": 1.1, "LDA": 1.16}, "e31_C_per_m2": {"r²SCAN+rVV10": -0.6, "r²SCAN": -0.57, "PBEsol": -0.63, "LDA": -0.66}, "e15_C_per_m2": {"r²SCAN+rVV10": -0.38, "r²SCAN": -0.36, "PBEsol": -0.41, "LDA": -0.43}, "d33f_pm_per_V": {"r²SCAN+rVV10": 2.49, "r²SCAN": 2.38, "PBEsol": 2.83, "LDA": 2.83}, "e31f_C_per_m2": {"r²SCAN+rVV10": -0.87, "r²SCAN": -0.83, "PBEsol": -0.94, "LDA": -0.98}, "thickness_coupling_kt2_percent": {"r²SCAN+rVV10": 3.0, "r²SCAN": 2.7, "PBEsol": 3.3, "LDA": 3.6}, "C33_GPa": {"r²SCAN+rVV10": 415, "r²SCAN": 412, "PBEsol": 388, "LDA": 410}, "C11_GPa": {"r²SCAN+rVV10": 405, "r²SCAN": 403, "PBEsol": 377, "LDA": 397}, "C12_GPa": {"r²SCAN+rVV10": 152, "r²SCAN": 149, "PBEsol": 147, "LDA": 156}, "C13_GPa": {"r²SCAN+rVV10": 109, "r²SCAN": 107, "PBEsol": 108, "LDA": 115}, "C44_GPa": {"r²SCAN+rVV10": 107, "r²SCAN": 108, "PBEsol": 97, "LDA": 102}, "sound_speed_along_c_km_per_s": {"r²SCAN+rVV10": 10.53, "r²SCAN": 10.5, "PBEsol": 10.23, "LDA": 10.4}, "gap_eV": {"r²SCAN+rVV10": 3.12, "r²SCAN": 3.13, "PBEsol": 2.53, "LDA": 2.78, "HSE06": 4.0}, "lattice_constants_A": {"r²SCAN+rVV10": [3.067, 5.025], "r²SCAN": [3.072, 5.032], "PBEsol": [3.074, 5.036], "LDA": [3.048, 4.996]}, "what_explains_them_in_r²SCAN+rVV10": {"c_over_a": 1.638, "mean_u": 0.3766, "least_and_most_buckling_of_a_column_A": [0.52, 0.72], "volume_per_cation_site_A3": 20.47, "density_g_per_cm3": 3.859, "by_element": {"Al": {"coordination": 3.9, "bond_A": 1.872, "bader_charge_e": 2.5, "born_charge_11_33_e": [2.59, 2.72], "shift_against_N_pm_per_MV_per_cm": 0.21, "shift_against_N_pm_per_percent_of_strain": 0.82}, "Zn": {"coordination": 3.9, "bond_A": 1.996, "bader_charge_e": 1.11, "born_charge_11_33_e": [1.76, 1.9], "shift_against_N_pm_per_MV_per_cm": 0.23, "shift_against_N_pm_per_percent_of_strain": 1.03}, "Si": {"coordination": 3.9, "bond_A": 1.761, "bader_charge_e": 3.16, "born_charge_11_33_e": [3.13, 3.22], "shift_against_N_pm_per_MV_per_cm": 0.17, "shift_against_N_pm_per_percent_of_strain": 0.48}, "N": {"coordination": 3.7, "bond_A": 1.858, "bader_charge_e": -2.38, "born_charge_11_33_e": [-2.54, -2.67]}}, "mean_stress_in_the_plane_GPa": -4.9, "effective_polar_frequency_11_33_per_cm": [656, 616], "ions'_part_of_the_permittivity_33": {"linear": 4.86, "between fields of ±1 MV/cm": 4.86}, "with_the_ions_clamped": {"e33_C_per_m2": -0.6, "C33_GPa": 513}, "ions'_part_of_e33_C_per_m2": {"linear": 1.63, "between strains of ±0.5%": 1.63}}}}, "changes": {"from": "AlN with Zn on 16.7% of the cation sites and Si on 16.7% of the cation sites, as a (0001) film at 0% biaxial strain", "the wurtzite phase's static permittivity along c": {"r²SCAN+rVV10": -0.15, "r²SCAN": -0.15, "PBEsol": -0.18, "LDA": -0.17, "methods_agree_on_the_sign": "yes"}, "the wurtzite phase's e33, in C/m²": {"r²SCAN+rVV10": -0.16, "r²SCAN": -0.16, "PBEsol": -0.16, "LDA": -0.17, "methods_agree_on_the_sign": "yes"}, "the wurtzite phase's d33 with its plane clamped, in pm/V": {"r²SCAN+rVV10": -0.58, "r²SCAN": -0.57, "PBEsol": -0.66, "LDA": -0.64, "methods_agree_on_the_sign": "yes"}, "the wurtzite phase's thickness coupling kt², in %": {"r²SCAN+rVV10": -1.1, "r²SCAN": -1.1, "PBEsol": -1.3, "LDA": -1.3, "methods_agree_on_the_sign": "yes"}, "the wurtzite phase's C33, in GPa": {"r²SCAN+rVV10": 26, "r²SCAN": 25, "PBEsol": 26, "LDA": 27, "methods_agree_on_the_sign": "yes"}}, "r²SCAN+rVV10_structure_of_the_wurtzite_phase": {"cell_A": [[9.201, 0.0, 0.0], [0.0, 10.624, 0.0], [0.0, 0.0, 10.05]], "fractional_positions": {"Al": "0.9986 0.9954 0.9987; 0.1684 0.2478 0.0007; 0.0022 0.1651 0.2498; 0.0020 0.9985 0.5014; 0.1700 0.2486 0.5033; 0.0018 0.1654 0.7489; 0.1669 0.4163 0.7448; 0.9962 0.6661 0.2486; 0.1677 0.9178 0.2491; 0.0028 0.5002 0.5038; 0.9995 0.6670 0.7476; 0.1664 0.9140 0.7482; 0.3312 0.1639 0.2468; 0.4965 0.4178 0.2494; 0.4963 0.2493 0.5017; 0.3312 0.5008 0.0027; 0.5009 0.7490 0.9949; 0.5023 0.9209 0.2531; 0.5015 0.7540 0.5010; 0.5014 0.9159 0.7506; 0.8359 0.2503 0.9972; 0.6654 0.1680 0.2502; 0.6646 0.0028 0.5005; 0.8347 0.2472 0.5010; 0.6626 0.1691 0.7488; 0.8345 0.4165 0.7470; 0.6682 0.4994 0.9987; 0.8297 0.9191 0.2545; 0.6651 0.4995 0.5012; 0.8328 0.7536 0.5016; 0.6674 0.6663 0.7493; 0.8328 0.9193 0.7492", "Zn": "0.1667 0.4122 0.2528; 0.3372 0.9987 0.9976; 0.3351 0.0017 0.5049; 0.3362 0.1650 0.7516; 0.5014 0.4166 0.7506; 0.3366 0.6707 0.7482; 0.6660 0.0022 0.9995; 0.8265 0.7542 0.9984", "Si": "0.0017 0.4994 0.9983; 0.1697 0.7455 0.9976; 0.1598 0.7504 0.4989; 0.4995 0.2538 0.0019; 0.3341 0.6642 0.2482; 0.3290 0.4971 0.5028; 0.8351 0.4176 0.2487; 0.6681 0.6659 0.2555", "N": "0.9982 0.9963 0.1890; 0.1642 0.2422 0.1843; 0.0014 0.1662 0.4370; 0.1725 0.4227 0.4490; 0.0019 0.0004 0.6870; 0.1567 0.2548 0.6871; 0.0016 0.1653 0.9394; 0.1583 0.4213 0.9433; 0.9822 0.5015 0.1773; 0.1745 0.7416 0.1827; 0.0064 0.6667 0.4372; 0.1556 0.8981 0.4332; 0.9989 0.5016 0.6891; 0.1554 0.7509 0.6699; 0.0182 0.6554 0.9438; 0.1549 0.8952 0.9393; 0.3338 0.9953 0.1995; 0.5018 0.2542 0.1823; 0.3329 0.1776 0.4304; 0.4892 0.4270 0.4377; 0.3317 0.9880 0.6983; 0.5084 0.2488 0.6794; 0.3437 0.1828 0.9529; 0.4984 0.4136 0.9587; 0.3399 0.5134 0.1908; 0.5015 0.7375 0.1983; 0.3218 0.6632 0.4314; 0.5101 0.9110 0.4346; 0.3253 0.4994 0.6720; 0.5120 0.7514 0.6806; 0.3251 0.6678 0.9514; 0.5028 0.9054 0.9337; 0.6679 0.0035 0.1996; 0.8330 0.2629 0.1901; 0.6669 0.1729 0.4355; 0.8371 0.4190 0.4249; 0.6681 0.0031 0.6874; 0.8347 0.2510 0.6889; 0.6590 0.1892 0.9399; 0.8450 0.4233 0.9411; 0.6756 0.5040 0.1978; 0.8217 0.7457 0.2052; 0.6665 0.6638 0.4294; 0.8340 0.9180 0.4419; 0.6799 0.5047 0.6820; 0.8349 0.7500 0.6881; 0.6567 0.6569 0.9358; 0.8409 0.9214 0.9304"}}, "run_times": ["one phase's search with PET-MAD, and its r²SCAN+rVV10 relaxations in our DFT code (96 atoms): 139 s on 4 vCPUs (AMD EPYC).", "one phase's search with PET-MAD, and its r²SCAN+rVV10 relaxations in our DFT code (96 atoms): 171 s on 8 vCPUs (AMD EPYC).", "one phase's r²SCAN+rVV10 relaxations in our DFT code as a clamped film, with starts and steps from PET-MAD (96 atoms): 168 s on 8 vCPUs (Intel Xeon).", "r²SCAN+rVV10 relaxations and responses to fields and strains, for 1 phase, in our DFT code (96 atoms): 860 s on 16 vCPUs (AMD EPYC).", "the phases relaxed again in r²SCAN, in our DFT code, with steps from PET-MAD (96 atoms): 77 s on 8 vCPUs (Intel Xeon).", "r²SCAN relaxations and responses to fields and strains, for 1 phase, in our DFT code (96 atoms): 1,031 s on 16 vCPUs (Intel Xeon).", "the phases relaxed again in PBEsol, in our DFT code, with steps from PET-MAD (96 atoms): 51 s on 8 vCPUs (Intel Xeon).", "PBEsol relaxations and responses to fields and strains, for 1 phase, in our DFT code (96 atoms): 454 s on 16 vCPUs (Intel Xeon).", "the phases relaxed again in LDA, in our DFT code, with steps from PET-MAD (96 atoms): 102 s on 8 vCPUs (Intel Xeon).", "LDA relaxations and responses to fields and strains, for 1 phase, in our DFT code (96 atoms): 230 s on 16 vCPUs (AMD EPYC).", "HSE06 single points in our DFT code, with a search for lower electronic states (96 atoms): 246 s on 16 vCPUs (Intel Xeon)."]}